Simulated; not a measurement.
{"property": "adsorption energy", "adsorbate": "Htfac", "adsorbate_name": "trifluoroacetylacetone (enol)", "adsorbate_formula": "C5H5F3O2", "surface": "α-cristobalite SiO₂(101) with 4.9 single silanols per nm²", "series": ["Adsorption of the β-diketones on α-cristobalite SiO₂(101) with 4.9 single silanols per nm², changing the end groups", "Adsorption of Htfac on hydroxylated crystalline oxides, changing the oxide", "Adsorption of Htfac on hydroxylated SiO₂, changing its form and face", "Adsorption of Htfac on the metals, nitrides and oxides that meet in selective deposition, changing the surface"], "definition": "The energy of the slab with one adsorbate, less those of the relaxed clean slab and the free adsorbate, so that a negative one means binding. It has no zero-point, thermal or spin–orbit term.", "method": "Plane-wave PAW DFT, with a dipole correction and Gaussian smearing of 0.01 eV, extrapolated to none. r²SCAN+rVV10 relaxed the slabs at a cutoff of 570 eV with the Γ point. rev-vdW-DF2, RPBE-D3, HSE06-D3 and ωB97M-V are self-consistent single points on those structures, at 510 eV (570 for ωB97M-V). D3 is the dftd3 library's, with zero damping for RPBE and Becke–Johnson damping for HSE06. The free adsorbate is in a box, at Γ, relaxed from a conformer that the learned potential OrbMol chose. The DFT code's cutoffs are the middle of a smooth edge, and its single points have its search for lower electronic states. The slab's runs have no spin, and that with the adsorbate was tested for a magnetic state.", "slab": "The slab was cut from the bulk crystal, with two sheets of tetrahedra. Its lowest layers are held at the bulk's places, and their cut bonds are capped with H. Its top was annealed with the learned potential PET-MAD-S 1.6, and r²SCAN+rVV10 then chose among several forms. Its cell has 64 O, 32 Si and 16 H, and one adsorbate on one side, which is 0.61 per nm².", "search": "The learned potential PET-MAD with D3 and another learned potential proposed poses from 240 starts and 48 further moves. DFT took a few steps in 10 trials, and went on to relax 4. The search was for the whole molecule, and didn't look for its reactions, whose products may lie much lower. Starts were put in contact, so a barrier may lie between the gas and a structure here.", "known_errors": "Against 14 measured energies of small molecules on hydroxylated silica, r²SCAN+rVV10 failed our check. It missed them by 0.51 eV on average (95% of their mean), mostly binding too strongly, and changes between like cases by 0.30 eV (326%). The other methods' errors in the energies were 83% in rev-vdW-DF2, 78% in RPBE-D3, 101% in HSE06-D3 and 93% in ωB97M-V. All but one of those cases set a powder against the best site of a small patch of glass, which has deep hollows and strained Si. They leave out additions across a Si–O bond, by a rule made after the first results. On quartz, the one crystal, r²SCAN+rVV10's error was 5%. None of those adsorbates had F. In 76 adsorptions of molecules on silicon and, less often, its oxide and nitride, mostly weak ones, the mean differences from our values corrected to CCSD(T) were 8% (0.05 eV) for r²SCAN+rVV10, 10% for rev-vdW-DF2, 12% for ωB97M-V, 15% for RPBE-D3 and 17% for HSE06-D3. In 70 random cases, two searches that were at least as thorough as this one differed by over 0.05 eV in five (by up to 1.2 eV, or about 50%), and in a sixth only one of them found a minimum with the molecule whole. So a lower structure is missed in a few per cent or more. In 25 cases, 1.3 to 2 times the area moved the energy by 0.02 eV on average (1%), and 0.19 at most. In 27 cases on nine crystalline faces, a slab half as thick again moved it by 0.01 eV on average (1%) and 0.08 at most, but on rutile TiO₂(110) the thickness moved it by up to 0.3 eV (12%).", "adsorption_energy_eV": {"r²SCAN+rVV10": -0.91, "rev-vdW-DF2": -0.81, "HSE06-D3": -0.9, "ωB97M-V": -0.91}, "log10_of_the_desorption_rate_per_s": {"about": "Only an estimate, which takes the binding energy for the barrier. Its prefactor of 1e16 per second is assumed, and could be off by two or three powers of ten. Each 0.1 eV of error in the energy is about another, and r²SCAN+rVV10 mostly binds too strongly, so the true rate is probably higher, and may lie outside the range. A reaction may come first.", "150 °C": {"r²SCAN+rVV10": 5, "range_over_the_functionals": [5, 8]}, "300 °C": {"r²SCAN+rVV10": 8, "range_over_the_functionals": [8, 10]}}, "in_r²SCAN+rVV10": {"geometry": {"about": "A bond here is a distance within 0.4 Å of the sum of two covalent radii, or 0.3 Å with H.", "binding": "No atom of it is within bonding distance of the surface. It accepts 2 hydrogen bonds.", "hydrogen_bonds_ang": [{"surface O–H···O": 1.76}, {"surface O–H···O": 1.93}], "height_of_its_lowest_F_over_the_outermost_O_ang": 0.73, "its_most_changed_bonds_free_and_adsorbed_ang": {"C–O": [[1.247, 1.259], [1.307, 1.318]], "C–C": [[1.497, 1.486], [1.441, 1.436], [1.361, 1.356], [1.515, 1.513]]}, "largest_move_in_the_slab_but_for_H_ang": {"O": 0.4}, "shortest_distance_to_its_periodic_images_ang": 7.37}, "parts_of_the_energy_eV": {"straining_the_slab": 0.17, "straining_the_adsorbate": 0.04, "joining_the_two_in_those_shapes": -1.12}, "rVV10's_term_within_the_whole_eV": -0.38, "bader_charges_e": {"net_on_the_adsorbate's_atoms": 0.03, "at_its_closest_bonds_before_and_after": {"adsorbate O (which had bonds to 1 C)": [-1.18, -1.2], "surface H (which had bonds to 1 O)": [0.62, 0.65], "adsorbate O (which had bonds to 1 C and 1 H)": [-1.17, -1.19]}}, "dipole_of_the_free_adsorbate_debye": 3.36, "shift_of_the_vacuum_level_on_adsorption_eV": -0.31, "other_relaxed_structures": [{"binding": "No atom of it is within bonding distance of the surface. It accepts 3 hydrogen bonds.", "energy_from_the_same_zero_eV": -0.86}], "structure": {"about": "In Å, from the slab's nearest atom, with z along the outward normal.", "cell_ang": [[12.857, 0.0, 0.0], [-2.052, 12.692, 0.0], [0.0, 0.0, 29.0]], "adsorbate": ["C -2.22 -1.92 0.91", "C -0.80 -2.25 1.18", "O 0.08 -1.35 1.14", "C -0.41 -3.61 1.42", "C 0.91 -3.91 1.41", "O 1.87 -3.02 1.31", "C 1.44 -5.33 1.44", "F 2.21 -5.53 2.52", "F 0.45 -6.23 1.46", "F 2.19 -5.55 0.35", "H -2.41 -0.85 0.98", "H -2.47 -2.25 -0.11", "H -2.89 -2.47 1.57", "H -1.15 -4.39 1.45", "H 1.35 -2.12 1.25"], "nearest_atoms_of_the_slab": ["H 0.00 0.00 0.00", "H 3.27 -2.99 -0.02", "O -2.01 -5.74 -0.43", "O -0.01 0.55 -0.81", "O -4.09 -0.76 -1.75", "O 3.79 -2.67 -0.77", "O -2.98 -4.12 -2.20", "H -1.75 -6.67 -0.35", "O 3.34 -7.19 -1.75", "O -5.41 -2.43 -0.32", "O -1.61 -0.66 -2.62", "O -0.41 -4.01 -1.74", "Si -1.68 -5.01 -1.85", "Si -5.34 -1.78 -1.79", "O 2.09 -3.81 -2.54", "O 0.71 -1.64 -2.20", "O 0.75 -7.30 -2.20", "Si 2.06 -8.18 -1.83", "H 3.83 -0.27 -0.30", "O 1.70 -8.90 -0.41", "O 4.44 -4.81 -2.24", "Si -3.07 0.00 -2.74", "Si -0.10 -0.24 -2.22", "H -0.56 -9.07 -0.45", "Si 3.62 -3.42 -2.20", "H -5.99 -3.19 -0.20", "Si 4.36 -6.36 -2.69"]}}, "orbital_levels_from_the_vacuum_eV": {"about": "A thin slab's edges differ from a thick crystal's, and may be those of either face. An empty level within 1.2 eV of the vacuum is left out.", "r²SCAN+rVV10": {"clean_slab_over_the_whole_zone": {"highest_filled": -8.31, "lowest_empty": -1.59}, "free_adsorbate": {"highest_filled": -6.91, "lowest_empty": -2.94}, "with_the_adsorbate_on_the_mesh": {"highest_filled": -7.38, "lowest_empty": -3.51, "shares_of_those_on_the_adsorbate": [0.95, 0.98]}}, "HSE06": {"clean_slab_over_the_whole_zone": {"highest_filled": -9.17, "lowest_empty": -1.4}, "free_adsorbate": {"highest_filled": -7.47, "lowest_empty": -2.59}, "with_the_adsorbate_on_the_mesh": {"highest_filled": -7.93, "lowest_empty": -3.14, "shares_of_those_on_the_adsorbate": [0.96, 0.98]}}}, "runs_below": "They are those on the slab with its adsorbate, and any that ran out of memory. The references' had like inputs, and are left out with their warnings. The first steps were stopped after six on purpose, which the DFT code can call a failure.", "run_times": ["relaxations with a learned potential, and not DFT (127 atoms): 64 s on one shared H100.", "search for poses with the learned potential PET-MAD-S 1.6.0 and D3 (127 atoms): 2,382 s on 16 vCPUs (AMD EPYC).", "r²SCAN+rVV10 first steps from several poses in the DFT code, 3 runs (127 atoms): 156 to 379 s each on 8 vCPUs (AMD EPYC).", "r²SCAN+rVV10 relaxation, 4 runs (127 atoms): 144 to 327 s each on 8 vCPUs (AMD EPYC).", "r²SCAN+rVV10 single point, 2 runs (127 atoms): 128 to 262 s each on 8 vCPUs (AMD EPYC).", "rev-vdW-DF2 and RPBE single points (127 atoms): 61 s on 8 vCPUs (AMD EPYC).", "HSE06 single point (127 atoms): 17 s on one H200.", "ωB97M-V single point (127 atoms): 35 s on one H200."]}